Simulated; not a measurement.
{"formula": "Cu2ZnSi0.375Sn0.625S4", "space_group": "Pmn2_1", "property": "random alloy", "of": {"alloy": "Cu2ZnSi1-xSnxS4", "x": 0.625}, "method": {"name": "r²SCAN on a special quasirandom cell of 128 atoms, at 0 K and without the entropy of mixing; the gap is HSE06's without spin–orbit coupling, self-consistent on one k-point, plus what a dense mesh adds in the end members, and with degenerate band edges averaged", "program": "The DFT code, and icet 4.0 for the arrangement", "known_error": "In our tests on 80 compounds of Cu or Ag, HSE06 missed the measured gap by 0.35 eV on average, and was usually too narrow; in 15 alloys, mostly of tetrahedral semiconductors, its bowing was 0.2 eV off on average."}, "notes": ["In our tests two codes' mixing energies differed by up to 1.3 meV per atom, which here would be 0.04 eV in the interaction parameter.", "The distances are means over each shared site's 4 nearest atoms.", "The formation energy is relative to fcc Cu, hcp Zn, diamond Si, grey Sn and orthorhombic S₈."], "values": {"band_gap_eV": 1.61, "band_gap_with_spin_orbit_eV": 1.61, "gap_type": "direct", "valence_top_at": "Γ", "conduction_bottom_at": "Γ", "bowing_at_this_x_eV": 0.69, "end_members_gaps_in_this_structure_eV": {"Cu2ZnSiS4": 2.67, "Cu2ZnSnS4": 1.22}, "mixing_energy_meV_per_atom": 7.4, "interaction_parameter_eV_per_shared_site": 0.254, "formation_energy_eV_per_atom": -0.601, "density_g_per_cm3": 4.41, "volume_Å3_per_atom": 19.1, "volume_above_vegards_law_percent": 0.1, "mean_nearest_neighbour_distances_Å": {"Si–S": 2.17, "Sn–S": 2.42}}, "structure": {"cell": {"a": 7.498, "b": 6.54, "c": 6.233}, "sites": [["Cu", "4b", 0.2498, 0.1694, 0], ["Zn", "2a", 0, 0.3397, 0.4931], [{"Si": 0.375, "Sn": 0.625}, "2a", 0, 0.6657, 0.9929], ["S", "2a", 0, 0.3314, 0.8691], ["S", "2a", 0, 0.6746, 0.3664], ["S", "4b", 0.2494, 0.8402, 0.8659]], "relaxed_in": "r²SCAN", "starting_structure": "one between the relaxed Cu2ZnSiS4 and Cu2ZnSnS4, both begun in the structure of Cu2ZnSiS4, which is a measured one from the Crystallography Open Database"}, "ground_state": {"method": "r²SCAN", "program": "dft", "energy_above_hull_meV_per_atom": 15}, "notes_on_the_results": {"notes": ["Among measured and predicted phases the hull is of Cu3SnS4 (I-42m), Cu2ZnSiS4 (Pc), ZnS (F-43m) and SnS (Pnma), and lies 8 meV per atom below the end members in this structure, from which the mixing energy is taken.", "The structure is the supercell's average, in Cu2ZnSiS4's symmetry, and the atoms lie up to 0.20 Å from its sites. A learned potential took the relaxation's first steps, and DFT finished it."]}, "run_times": {"this_property": ["r²SCAN single point, 2 runs (16 atoms): 17 s (150 k-points) and 30 s (36 k-points, spin-polarised) on 4 vCPUs (AMD EPYC).", "r²SCAN relaxation (16 atoms, 36 k-points, 4 steps): 11 s on 4 vCPUs (AMD EPYC).", "r²SCAN single point with band energies (16 atoms, 36 k-points, bands at 72 k-points): 8 s on 16 vCPUs (AMD EPYC).", "r²SCAN single point with band energies (16 atoms, 36 k-points, bands at 4 k-points): 16 s on 4 vCPUs (AMD EPYC).", "The learned potential PET-MAD, first guess at the structure, which DFT may not use (16 atoms): 13 s on 4 vCPUs (AMD EPYC).", "r²SCAN single point, 9 runs (16 atoms): from 14 s (36 k-points, light settings) to 32 s (64 k-points) on 4 vCPUs (AMD EPYC), summing to 3.6 min.", "r²SCAN relaxation, 2 runs: 22 s (16 atoms, 72 k-points, 5 steps) and 2.4 min (128 atoms, 2×2×2 k-mesh, 4 steps) on 16 vCPUs.", "r²SCAN relaxation, 2 runs (16 atoms): 17 s (36 k-points, 2 steps) and 19 s (24 k-points, 5 steps) on 4 vCPUs (AMD EPYC).", "r²SCAN single point with band energies, 2 runs: 24 s (16 atoms, 72 k-points, bands at 95 k-points) and 29 s (128 atoms, 1 k-point, bands at 1 k-point) on 16 vCPUs.", "r²SCAN single point with band energies, 3 runs (16 atoms): from 11 s (8 k-points, bands at 2 k-points) to 19 s (72 k-points, bands at 4 k-points) on 4 vCPUs (AMD EPYC), summing to 42 s.", "The learned potential PET-MAD, relaxations of the shaken end members, with the choice of their supercell (128 atoms): 70 s on 4 vCPUs (AMD EPYC).", "HSE06 single point with band energies, 4 runs (16 atoms, bands at 2 k-points): from 28 s (8 k-points) to 39 s (54 k-points) on 16 vCPUs (AMD EPYC), summing to 2.2 min.", "icet and the learned potential PET-MAD, search for a special quasirandom structure, and its relaxation to start DFT from (128 atoms): 60 s on 4 vCPUs (AMD EPYC).", "r²SCAN+SOC single point with band energies, 2 runs (16 atoms, 8 k-points, bands at 2 k-points): 30 to 37 s each on 4 vCPUs (AMD EPYC).", "HSE06 single point with unfolded bands (128 atoms, 1 k-point, bands at 1 k-point): 26 min on 32 vCPUs (AMD EPYC).", "Together these used 16 vCPU-hours.", "Its runs, timed or not, include those on its pure end members."]}}